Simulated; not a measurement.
{"formula": "Ag2Si2O5", "space_group": "Pbcn", "property": "band gap", "method": {"name": "HSE06, without phonons or spin–orbit coupling, but for the values that name the coupling", "program": "dft", "known_error": "In our tests on 80 compounds of Cu or Ag, HSE06 missed the measured gap by 0.35 eV on average, and was usually too narrow."}, "notes": ["HSE06's band edges were sought on its k-mesh, at points where the ground state's bands lie at or near their edges, and where its own levels pointed to a narrower gap. So a place that symmetry doesn't fix is usually taken from those bands, and is only rough.", "Coordinates of k are in the reciprocal axes of the conventional cell.", "The remaining notes are on the crystal's structure and ground state.", "A crystal with this formula and space group has been made, but this one began from another, predicted structure, and needn't have the same arrangement of atoms."], "values": {"band_gap_eV": 2.86, "gap_type": "indirect", "valence_top_at": "near k = (0, 0.47, 0)", "conduction_bottom_at": "Γ", "least_direct_gap_eV": 3.18, "least_direct_gap_at": "Γ", "band_gap_with_spin_orbit_eV": 2.83}, "structure": {"cell": {"a": 6.343, "b": 4.921, "c": 16.193}, "sites": [["Ag", "8d", 0.1172, 0.2708, 0.0385], ["Si", "8d", 0.1078, 0.265, 0.8381], ["O", "4c", 0, 0.7966, 0.25], ["O", "8d", 0.0445, 0.1962, 0.5859], ["O", "8d", 0.1749, 0.4142, 0.3432]], "relaxed_in": "r²SCAN", "starting_structure": "a calculated one from the Materials Project"}, "ground_state": {"method": "r²SCAN", "program": "dft", "energy_above_hull_meV_per_atom": 40, "band_gap_eV": 1.67, "magnetic_order": "none"}, "notes_on_the_results": {"notes": ["The gap with spin–orbit coupling is HSE06's, less the 0.03 eV that the coupling takes from the gap in r²SCAN on this structure."]}, "run_times": {"this_property": ["HSE06 single point with band energies (36 atoms, 30 k-points, bands at 7 k-points): 60 s on 32 vCPUs (Intel Xeon).", "r²SCAN+SOC single point with band energies (36 atoms, 24 k-points, with a search for the band edges over many further k-points): 37 s on 16 vCPUs (Intel Xeon).", "Together these used 42 vCPU-minutes.", "Of these, the runs added for a study of the band edges with spin–orbit coupling (methods run: r²SCAN+SOC) used 9.9 vCPU-minutes.", "A calculation may also rest on runs that weren't added for it."]}}